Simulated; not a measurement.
{"formula": "IrPd", "space_group": "Pmmn", "property": "optical response and colour of a metal", "method": {"name": "r²SCAN", "program": "dft", "known_error": "In our tests on 21 metals, its reflectance near 633 nm missed the measured one by 4 percentage points in the median, but by 19 to 28 in copper, TiN and AuAl₂, and in an earlier test by 38 in VN."}, "notes": ["The spectrum is that of independent particles, without local fields or spin–orbit coupling. The free electrons' damping isn't calculated, but taken as 0.1 eV. The transitions between bands are smeared by 0.1 eV, and their lifetimes, which would smooth peaks and dips, are left out.", "A reflectance is a flat surface's at normal incidence, and the colour is that of its mirror reflection in daylight. They and ε are means over polarisations. The film is free-standing and has that mean ε, and the sunlight is AM1.5G. The sphere is far smaller than the wavelength, and a value for a range is a mean over photon energy.", "The lowest plasmon is taken as the first energy at which ε₁ rises through zero with an ε₂ under 2, or under 5 if that zero is sharp."], "values": {"unscreened_plasma_energy_of_free_electrons_eV": 5.87, "least_unscreened_plasma_energy_over_polarisations_eV": 5.03, "polarisation_of_plasmon_and_onset": "along c", "lowest_plasmon_eV": null, "interband_onset_eV": null, "reflectance_percent": {"450 nm": 75, "550 nm": 78, "633 nm": 79, "650 nm": 79}, "permittivity_at_633_nm": {"ε1": -30, "ε2": 35}, "interband_ε2": {"0.5 eV": 162, "0.75 eV": 116, "1 eV": 109, "1.25 eV": 92, "1.5 eV": 57, "2 eV": 33, "3 eV": 13, "5 eV": 4.8}, "plasmonic_quality_−ε1/ε2_at_633_nm": 0.88, "colour_CIELAB": {"L*": 91, "a*": 0, "b*": 2, "C*": 2}, "sunlight_absorbed_by_an_opaque_piece_percent": 21, "daylight_through_a_10_nm_film_percent": 11, "width_of_hyperbolic_range_eV": 0.0, "absorption_of_a_small_sphere_in_water_um2_per_um3": {"400 to 700 nm": 7.6, "700 to 1350 nm": 1.5}, "mean_interband_ε2_from_800_to_2500_nm": 104}, "structure": {"origin_choice": 2, "cell": {"a": 2.743, "b": 3.842, "c": 5.503}, "sites": [["Ir", "2a", 0.25, 0.25, 0.1103], ["Pd", "2a", 0.25, 0.25, 0.6249]], "relaxed_in": "r²SCAN", "starting_structure": "a calculated one from the Alexandria database"}, "ground_state": {"method": "r²SCAN", "program": "dft", "energy_above_hull_meV_per_atom": 81, "magnetic_order": "none"}, "notes_on_the_results": {"notes": ["The free electrons' plasma energy is 5.87 eV (6.1 along a, 5.0 along b and 6.4 along c). The plasmon is given for light polarised along c, where the crystal conducts best. That polarisation's ε₁ first rises through zero at 7.73 eV, but with an ε₂ of 2.4 that is too damped to count as a plasmon. With such a loss a zero counts only if its width is under a fifth of its energy, and this one's width is 2.50 eV. That polarisation has no plasmon up to 24 eV.", "For light polarised along c, the ε₂ of the transitions between bands is already over 1 at 0.3 eV, the lowest energy that is looked at, so no onset is given.", "At 633 nm, depending on the polarisation, it reflects 80% along a, 79% along b and 78% along c, a contrast of 2 points.", "The absorption of a small sphere of it in water has no strong, clear peak between 0.5 and 5 eV, but rises to 96 μm² per μm³ by 5 eV. The sphere's plasmon needs ε₁ near −3.5 and a small ε₂.", "From 0.51 eV to 1.03 eV, ε₁ is negative for one polarisation and positive for another, and that is the widest of several such stretches. But to count as hyperbolic it has to be larger in size than ε₂ in both, and no such range is 0.05 eV wide. Within that stretch it comes nearest at 0.76 eV, where ε is −36 + 114i along a, 25 + 132i along b and −89 + 121i along c."]}, "run_times": {"this_property": ["r²SCAN single point with independent-particle optics (4 atoms, 1,008 k-points, 504-point k-mesh for the optics, 76 bands, k·p interpolation between the k-points): 88 s on 4 vCPUs (Intel Xeon)."]}}